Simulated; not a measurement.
{"formula": "ZnGa2O4", "space_group": "Imma", "property": "relaxed structure and formation energy", "method": {"name": "r²SCAN", "program": "dft", "known_error": "On oxides and halides in our tests, it missed measured formation enthalpies by 0.07 eV per atom and volumes by 1% on average. Its competing phases and elements may have used one too. Put on one zero, their energies agreed within 0.13 meV per atom in nine of ten, but about one magnetic run in fifty ended in another state."}, "notes": ["A learned potential took the relaxation's first steps, and DFT finished it. No distortion of lower symmetry was looked for, except any that an order of spins or orbitals brings, so the crystal may be unstable against one.", "The hull is built from a list of measured and predicted phases of these elements, in the same method. Most of those were relaxed by a learned potential and then loosely by DFT, which in a few left the potential's cell as it was.", "A label such as Ga1 counts that element's sites, in the structure's order.", "The formation energy is relative to hcp Zn, α-Ga and O₂ molecules.", "The gap of an oxide of Zn, Cd, In or tetravalent Sn in r²SCAN is often half the real one."], "values": {"formation_energy_eV_per_atom": -1.955, "energy_above_hull_meV_per_atom": 57, "cohesive_energy_eV_per_atom": 4.6, "band_gap_eV": 2.08, "gap_is_direct": true, "least_direct_gap_eV": 2.08, "density_g_per_cm3": 6.22, "volume_Å3_per_atom": 10.26, "magnetic_order": "none", "dimensions_of_bonding": 3, "is_polar": false, "nearest_neighbours_Å": {"Ga–O": 1.86, "Zn–O": 2.06}, "neighbours": {"Zn": "6 O (4 at 2.06 and 2 at 2.10 Å) [ZnO₆ octahedron, angles 85 to 95°]", "Ga1": "6 O (2 at 1.96 and 4 at 2.02 Å) [GaO₆ octahedron, angles 85 to 95°]", "Ga2": "4 O (2 at 1.86 and 2 at 1.89 Å) [GaO₄ tetrahedron]", "O1": "2 Ga at 1.86 and 1.96 Å and 2 Zn at 2.06 Å", "O2": "3 Ga (1 at 1.89 and 2 at 2.02 Å) and 1 Zn at 2.10 Å"}, "shortest_distances_of_other_pairs_Å": {"Zn–Zn": 2.91, "Zn–Ga": 2.94, "Ga–Ga": 2.97}, "lowest_mixture_of_other_formulas": [{"formula": "Ga2O3", "space_group": "C2/m", "share_of_atoms": 0.714, "formation_energy_eV_per_atom": -2.087, "structure_is_from": "the Materials Project"}, {"formula": "ZnO", "space_group": "P6_3mc", "share_of_atoms": 0.286, "formation_energy_eV_per_atom": -1.636, "structure_is_from": "the Materials Project"}], "energy_above_that_mixture_meV_per_atom": 3}, "measured": ["Measured on ZnGa2O4 (spinel, Fd-3m): density 6.08 g/cm³ (X-ray density).", "Measured on ZnGa2O4 (spinel, Fd-3m): density 6.17 g/cm³ (single crystal).", "Measured on ZnGa2O4 (Fd-3m): density 6.15 g/cm³."], "structure": {"cell": {"a": 5.811, "b": 5.934, "c": 8.328}, "sites": [["Zn", "4c", 0.25, 0.25, 0.25], ["Ga", "4a", 0, 0, 0], ["Ga", "4e", 0, 0.25, 0.6347], ["O", "8h", 0, 0.005, 0.2354], ["O", "8i", 0.2352, 0.25, 0.9979]], "relaxed_in": "r²SCAN", "before_relaxation": {"source": "a guess, made by putting other elements into another crystal's structure, and relaxing or resizing it with learned potentials", "space_group": "Imma", "cell": {"a": 5.833, "b": 5.936, "c": 8.301}, "sites": [["Zn", "4c", 0.25, 0.25, 0.25], ["Ga", "4a", 0, 0, 0], ["Ga", "4e", 0, 0.25, 0.6345], ["O", "8h", 0, 0.0056, 0.2359], ["O", "8i", 0.2349, 0.25, 0.9975]]}}, "notes_on_the_results": {"notes": ["Through its 6 O, Zn shares edges with 2 Zn and 4 Ga, and corners with 6 Ga. Through its 6 O, Ga1 shares edges with 4 Zn and 2 Ga, and corners with 6 Ga (Ga–O–Ga 124 to 125°). Through its 4 O, Ga2 shares corners with 6 Zn and 6 Ga (Ga–O–Ga 124 to 125°).", "The crystal lies 57 meV per atom above another structure of this formula, one from the Materials Project in space group Fd-3m. That structure has a formation energy of −2.012 eV per atom and 10.3 Å³ per atom, and is listed with 14 atoms in its primitive cell. On its own mesh of k-points, that structure's gap is 3.2 eV in r²SCAN. The Materials Project or the COD lists a sample in that space group.", "The relaxed crystal is itself among the listed phases, one built by analogy with a form of MgGa₂O₄.", "No moments survive from a start with parallel spins.", "The band gap is direct, at Γ."]}, "run_times": {"relaxation_and_ground_state": ["The learned potential PET-MAD, first guess at the structure, which DFT may not use (14 atoms): 12 s on 4 vCPUs (AMD EPYC).", "r²SCAN single point, 2 runs (14 atoms): 11 s (300 k-points) and 13 s (4×4×4 k-mesh, spin-polarised) on 4 vCPUs (AMD EPYC).", "r²SCAN relaxation (14 atoms, 4×4×4 k-mesh, 5 steps): 9 s on 4 vCPUs (AMD EPYC).", "r²SCAN single point with band energies, 2 runs (14 atoms, 4×4×4 k-mesh): 6 s (bands at 4 k-points) and 11 s (bands at 92 k-points) on 4 vCPUs (AMD EPYC).", "Together these used 4.1 vCPU-minutes."]}}